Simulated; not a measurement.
{"formula": "Bi2SiO5", "space_group": "Pnma", "property": "refractive index and optical absorption", "method": {"name": "r²SCAN with spin–orbit coupling, by independent particles, with the shift that would give HSE06's gap without the coupling, and without excitons, local fields or phonons", "program": "dft", "known_error": "In our tests it missed 15 measured gaps of compounds of Tl, Pb or Bi by 0.4 eV on average, mostly too low, and eight refractive indices were 4% too high."}, "notes": ["Each transition is smeared by 0.1 eV, which limits how well an onset is placed.", "The remaining notes are on the crystal's structure and ground state.", "With spin–orbit coupling a gap in r²SCAN is usually too narrow, so it needn't be nearer the real one than the gap without."], "values": {"refractive_index_at_long_wavelengths": 2.17, "electronic_permittivity": 4.69, "refractive_index_at_589_nm": 2.24, "refractive_index_at_589_nm_by_polarisation": {"along a": 2.22, "along b": 2.32, "along c": 2.18}, "birefringence_at_long_wavelengths": 0.117, "birefringence_at_589_nm": 0.139, "abbe_number": 20, "onset_of_direct_absorption_at_1_per_μm_eV": 4.0, "onset_above_band_gap_eV": 0.55, "onset_of_direct_absorption_at_10_per_μm_eV": 4.2, "direct_absorption_at_589_nm_per_μm": 0, "efficiency_of_an_ideal_solar_cell_0.5_μm_thick_by_direct_absorption_percent": 0.0}, "structure": {"cell": {"a": 10.914, "b": 3.851, "c": 10.953}, "sites": [["Bi", "4c", 0.0578, 0.25, 0.2118], ["Bi", "4c", 0.1482, 0.25, 0.5381], ["Si", "4c", 0.2168, 0.25, 0.8484], ["O", "4c", 0.0049, 0.25, 0.3971], ["O", "4c", 0.0757, 0.25, 0.8016], ["O", "4c", 0.2492, 0.25, -0.003], ["O", "4c", 0.2647, 0.25, 0.359], ["O", "4c", 0.3243, 0.25, 0.7414]], "relaxed_in": "r²SCAN", "starting_structure": "a calculated one from the Materials Project"}, "ground_state": {"method": "r²SCAN", "program": "dft", "energy_above_hull_meV_per_atom": 115, "magnetic_order": "none"}, "notes_on_the_results": {"notes": ["Every transition is moved up by 0.78 eV, which without the coupling would make the least direct gap 4.31 eV, as in HSE06. The coupling narrows r²SCAN's least direct gap by 0.31 eV, to 3.22 eV, which the shift makes 4.00 eV. It narrows r²SCAN's band gap by 0.33 eV, and the same change turns the 3.78 eV in HSE06 into 3.45 eV.", "The polarisations' onsets lie close together: their spread, from where one reaches 1 per μm to where all do, is 0.06 eV.", "Up to 11 eV, the mean ε₂, smoothed by 0.1 eV, has peaks of 5.3 at 5.6 eV, 5.4 at 6.9 eV and 5.4 at 8.5 eV.", "Without the coupling, by the same functional and shift, absorption would reach 1 per μm at 4.34 eV, which is 0.56 eV above its band gap of 3.78 eV; the spread between polarisations would be 0.12 eV; the index at 589 nm would be 2.18; the Abbe number would be 25.5; a film's efficiency would be 0.0%.", "The remaining notes are on the crystal's structure and ground state.", "Another structure of this formula, one from the Materials Project in space group Cmc2_1, lies 104 meV per atom below the crystal.", "Without spin–orbit coupling, a wide gap in r²SCAN of an oxide of Bi is typically within about 10% of the measured edge of absorption."]}, "run_times": {"this_property": ["r²SCAN single point (32 atoms, 24 k-points): 17 s on 4 vCPUs (AMD EPYC).", "r²SCAN single point (32 atoms, 90 k-points): 14 s on 16 vCPUs (AMD EPYC).", "HSE06 single point (32 atoms, 32 k-points): 32 s on 32 vCPUs (AMD EPYC).", "r²SCAN+SOC single point with band energies (32 atoms, 24 k-points, with a search for the band edges over many further k-points): 30 s on 16 vCPUs (AMD EPYC).", "r²SCAN+SOC single point with independent-particle optics (32 atoms, 32 k-points, 864-point k-mesh for the optics, 452 bands): 16 min on 16 vCPUs (AMD EPYC).", "r²SCAN single point with independent-particle optics (32 atoms, 32 k-points, 864-point k-mesh for the optics, 226 bands): 1.9 min on 16 vCPUs (AMD EPYC).", "r²SCAN single point with independent-particle optics (32 atoms, 40 k-points, 20-point k-mesh for the optics, 226 bands, k·p interpolation between the k-points): 2.2 min on 4 vCPUs (AMD EPYC).", "Together these used 5.3 vCPU-hours."]}}